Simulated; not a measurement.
{"formula": "Fe2NiPdN", "space_group": "P4/mmm", "property": "surface energy and work function", "of": {"face": "(1 0 0)", "terminations": ["FePd, with FeNiN at 1.93 Å beneath it as cut", "FeNiN, with FePd at 1.93 Å beneath it as cut"]}, "method": {"name": "r²SCAN on a slab", "program": "dft", "known_error": "In our r²SCAN tests on four faces of Fe and Ni, work functions were 0.25 to 1.0 eV too low, and Fe's mean surface energy matched measurement; other magnets' are untested."}, "notes": ["The slab was started in the crystal's magnetic order, and no other was tried at the face.", "The surface stress is rough: in our test on one face of a metal, it went from 0.8 to 1.9 N/m with the mesh and the thickness.", "The moments are sizes, for each element's outermost atoms, however deep those lie. Each is within a sphere whose radius is about 0.4 of its atom's shortest bond, so a change in that bond at the face changes the value by that alone.", "The slab's two sides differ, so its energy and stress are their means, and any pair of numbers is in the order of the terminations.", "The slab is bare and stoichiometric. A learned potential (PET-OMat) chose its cut and starting positions, from which r²SCAN relaxed it, with its middle held. A reconstruction may have been missed, and no other thickness was tried.", "The remaining notes are on the crystal's structure and ground state.", "r²SCAN can give a metal moments that are too large, or that the real one lacks, and can choose the wrong order."], "values": {"mean_surface_energy_J_per_m2": 1.76, "work_function_eV": [4.61, 4.48], "mean_tensile_surface_stress_averaged_over_directions_N_per_m": 3.0, "outer_atoms_move_out_from_slab_middle_A": [{"Fe": 0.04, "Pd": -0.07}, {"Fe": -0.06, "Ni": -0.09, "N": 0.06}], "moment_within_spheres_of_topmost_atoms_μB": [{"Fe": 3.16, "Pd": 0.32, "Ni": 0.2}, {"Fe": 2.94, "Pd": 0.41, "Ni": 0.45}], "their_moment_within_spheres_in_the_crystal_μB": [{"Fe": 2.8, "Pd": 0.38, "Ni": 0.36}, {"Fe": 2.8, "Pd": 0.38, "Ni": 0.36}]}, "structure": {"cell": {"a": 3.862, "c": 3.766}, "sites": [["Fe", "2e", 0, 0.5, 0.5], ["Ni", "1a", 0, 0, 0], ["Pd", "1c", 0.5, 0.5, 0], ["N", "1b", 0, 0, 0.5]], "relaxed_in": "r²SCAN", "starting_structure": "a calculated one from the Alexandria database", "slab": {"atoms": 15, "thickness_A": 11.6, "surface_cell": {"a": 3.77, "b": 3.86, "gamma": 90.0}}}, "ground_state": {"method": "r²SCAN", "program": "dft", "energy_above_hull_meV_per_atom": 0, "magnetic_order": "ferromagnetic"}, "notes_on_the_results": {"notes": ["The cut breaks 13.8 Fe–Fe (2.73 Å), 13.8 Fe–Ni (2.70 Å), 13.8 Fe–Pd (2.70 Å), 13.8 Ni–Pd (2.73 Å) and 6.9 Fe–N (1.93 Å) bonds per nm², for the two new faces together."]}, "run_times": {"this_property": ["The learned potential PET-OMat, first guess at the structure, which DFT may not use (5 atoms): 8 s on 4 vCPUs (AMD EPYC).", "The learned potential PET-OMat, screening and relaxations of candidate slabs, 3 runs (at most 96 atoms): from 29 s (1 face) to 2.1 min (12 faces) on 16 vCPUs (AMD EPYC), summing to 3.4 min.", "r²SCAN relaxation in a fixed cell, 4 runs (spin-polarised, cell with vacuum, 5 steps): from 40 s (40 atoms, 35 k-points) to 1.8 min (20 atoms, 70 k-points) on 16 vCPUs, summing to 4.7 min.", "r²SCAN single point, 5 runs (spin-polarised): from 42 s (20 atoms, 150 k-points, cell with vacuum) to 6.0 min (40 atoms, 80 k-points, cell with vacuum) on 16 vCPUs, summing to 11 min.", "r²SCAN single point, 3 runs (5 atoms, spin-polarised): from 56 s (3,528 k-points) to 2.3 min (3,600 k-points) on 4 vCPUs (Intel Xeon), summing to 4.6 min.", "Together these used 5.4 vCPU-hours.", "These runs were for 4 cuts of its faces together."]}}